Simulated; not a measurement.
{"formula": "Ca2MgAg", "space_group": "P4/mmm", "property": "plasma frequency and Fermi velocity", "method": {"name": "r²SCAN", "program": "The DFT code and BoltzTraP2 26.3.1", "known_error": "In our tests on 28 metals, its plasma frequencies missed the measured ones by 13% in the median and were mostly too high, most of all in the magnets Fe and FeSn, at 1.7 and 2.6 times the measured."}, "notes": ["BoltzTraP2 interpolated the bands from 2888 irreducible k-points. The sums over the Fermi surface are at 300 K, without spin–orbit coupling. The plasma frequency is Drude's, unscreened. All electrons are taken to have one mean free path λ, which isn't calculated. Correlations that make electrons heavier are left out."], "values": {"plasma_frequency_eV": 5.58, "rms_fermi_velocity_1e5_m_per_s": 6.52, "resistivity_times_mean_free_path_1e-16_ohm_m2": 11.3, "lowest_plasma_frequency_eV": 5.33, "highest_plasma_frequency_eV": 5.7, "resistivity_times_mean_free_path_along_best_axis_1e-16_ohm_m2": 11.1, "resistivity_times_mean_free_path_along_worst_axis_1e-16_ohm_m2": 11.8}, "structure": {"cell": {"a": 3.735, "c": 8.039}, "sites": [["Ca", "2g", 0, 0, 0.2759], ["Mg", "1c", 0.5, 0.5, 0], ["Ag", "1d", 0.5, 0.5, 0.5]], "relaxed_in": "r²SCAN", "starting_structure": "a calculated one from the Alexandria database"}, "ground_state": {"method": "r²SCAN", "program": "dft", "energy_above_hull_meV_per_atom": 48, "magnetic_order": "none"}, "notes_on_the_results": {"notes": ["The plasma frequency is 5.70 eV in the ab plane and 5.33 along c, with a root mean square of 5.58. On their own k-mesh, these sums have 0.79 states per eV and atom at the Fermi level.", "The resistivity times λ is 11.1 × 10⁻¹⁶ Ω m² in the ab plane and 11.8 along c, with a harmonic mean of 11.3."]}, "run_times": {"this_property": ["r²SCAN single point with band energies, 7 runs (4 atoms, 384 k-points): from 7 s (bands at 75 k-points) to 16 s (bands at 320 k-points) on 4 vCPUs (AMD EPYC), summing to 80 s.", "r²SCAN single point with band energies, 2 runs (4 atoms, 384 k-points): 9 s (bands at 1,092 k-points) and 12 s (bands at 2,888 k-points) on 16 vCPUs (AMD EPYC).", "BoltzTraP2, band interpolation and Boltzmann transport, 5 runs (4 atoms, 5 bands): from 12 s (75 irreducible k-points) to 72 s (2,888 irreducible k-points) on 4 vCPUs (AMD EPYC), summing to 2.2 min.", "Together these used 20 vCPU-minutes."]}}